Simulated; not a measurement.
{"property": "XPS core-level shifts at a defect", "host": "rutile GeO₂", "formula": "GeO2", "space_group": "P4_2/mnm", "defect": "a vacancy of O next to an interstitial H", "symbol": "v_O–H_i(+1)", "charge": 1, "series": ["Core-level shifts of the host's atoms around an interstitial guest next to a vacancy of O in rutile GeO₂"], "method": "Every value is calculated by DFT, and not measured, in the plane-wave PAW program VASP 6.6.1. The cell has 144 sites, on a lattice from r²SCAN in our DFT code, with one mean-value k-point, a cutoff of 410 eV, a finer grid for the density than usual and the PAW files Ge_d_GW, H and O. The start is the lowest state of this charge in an earlier search of many sites, shapes and spins, in r²SCAN and HSE06. Its relaxation is in the meta-GGA r²SCAN, as a closed shell. That state's bonds, charges and core levels are used to choose at most three atoms, within 5.5 Å of the defect. On that structure, r²SCAN, the screened hybrid HSE06 and the GGA PBEsol give each one's binding energy as the difference of two total energies (ΔSCF), without and with a whole core hole. Its electron leaves the cell, the valence electrons relax, and the atoms and the other core electrons are held. The hole has no spin, and there is no spin–orbit coupling. Such an energy holds a constant of the PAW file, so only its shift is given, from a reference in the same supercell. Our own code aligns each cell with the perfect one by its far atoms' core levels, and takes out the potential of a charged defect's images, as Kumagai and Oba's point charges (Phys. Rev. B 89, 195205) in the crystal's calculated static permittivity. Bader charges are from critic2, with the smooth valence density summed in the whole density's basins, so they can differ from all-electron ones. The warm-ups start from neutral atoms' density, which in a charged cell draws a harmless warning from VASP's mixer (BRMIX).", "definitions": "A positive shift is to a higher binding energy. It's that between two peaks of one sample, with one Fermi level, in the limit of few defects. A defect that moves the Fermi level also moves all the peaks together, which isn't counted. A charged defect's own potential is counted, with no screening by free carriers or by a nearby defect of the other sign. The initial-state part is from the Kohn–Sham core level in the ground state, and the screening part is the rest, which is negative where the electrons screen the hole better than at the reference. The final state is the one that an SCF with a closed shell reached, and there are no satellites, widths or intensities. Few atoms lie beside a dilute defect, so a shift doesn't show that its peak could be seen. A small v is a vacancy.", "lab_check": "This method missed its lab check, whose mark was a mean miss of 25%. On 36 shifts of a host's atom with one or two known bonds changed, r²SCAN's mean miss was 0.63 eV, or 56% of the measured shifts' mean size (59% in HSE06 and 52% in PBEsol). Of the 34 that were measured at 0.3 eV or more, it gave 33 the right sign and 1 almost no shift, but it gave the smaller shift of Si–H in silicon the wrong sign. All are lines of O, C, Si, Ge or As, so no metal's line was checked, and none was measured at a lone defect in a bulk crystal. They are of the same bond at a surface, at an interface or in a film, where its strain, screening and charge differ. Our shift was too large in 13 of the 14 where our defect was charged (mostly O–H), and too small in 15 of the 22 where it was neutral. On 6 shifts between two forms of a guest, mostly in heavily doped or implanted samples, r²SCAN's mean miss was 2.55 eV (89%), with every sign right. Most of that miss is from two shifts in SiO₂ between forms of opposite charge, which it made about 2.5 times too large.", "known_error": "In our tests in r²SCAN, a cell about twice as large moved 35 shifts at 16 charged defects by a mean 0.02 eV (1.5% of their mean size) and at most 0.08, and 12 shifts at 6 neutral ones by a mean 0.04 eV (6%) and at most 0.15, at a deep defect in silicon. A cutoff of 600 eV with harder PAW files for the light elements moved 20 shifts by a mean 0.01 eV (0.7%). Like atoms' core levels in the perfect cells differ by up to 0.04 eV, and mostly by under 0.01, so a shift of under 0.1 eV means little. Searching 61 defects again, with three times the random moves, found a lower state at 7 of their 183 stable charges (4%).", "notes": ["The H fills the vacancy, so this is simply H on that site.", "H has no core level."], "lines": [{"line": "Ge 2p", "atom": "Ge4", "which": "the Ge whose bonds the defect changes most, or one of several such, which is on or near a site of its own, 2.1 Å from the nearest part of the defect", "neighbours_in_r²SCAN": "5 O at 1.79 to 1.86 Å", "Bader_charge_in_r²SCAN_e": 2.5, "against": "the line of Ge in the perfect crystal", "shift_eV": {"r²SCAN": 0.52, "HSE06": 0.56, "PBEsol": 0.5}, "agreement_between_methods": "The three methods agree on the sign. They span 0.06 eV, or 11% of their mean size.", "parts_in_r²SCAN_eV": {"initial_state": 0.62, "screening": -0.1}, "alignment_and_images_included_in_r²SCAN_eV": 0.23, "reference_sites_in_r²SCAN": [{"neighbours": "6 O at 1.88 to 1.91 Å", "Bader_charge_e": 2.58}]}, {"line": "O 1s", "atom": "O17", "which": "of the O at and around the defect, the one with the largest initial-state shift, which is on or near a site of its own, 3.9 Å from the nearest part of the defect", "neighbours_in_r²SCAN": "3 Ge at 1.79 to 1.88 Å", "Bader_charge_in_r²SCAN_e": -1.31, "against": "the line of O in the perfect crystal", "shift_eV": {"r²SCAN": 0.78, "HSE06": 0.8, "PBEsol": 0.75}, "agreement_between_methods": "The three methods agree on the sign. They span 0.05 eV, or 6% of their mean size.", "parts_in_r²SCAN_eV": {"initial_state": 0.64, "screening": 0.14}, "alignment_and_images_included_in_r²SCAN_eV": 0.21, "reference_sites_in_r²SCAN": [{"neighbours": "3 Ge at 1.88 to 1.91 Å", "Bader_charge_e": -1.29}]}], "structure_in_r²SCAN": {"shape": "One H lies on a 3-fold site of O, with 2 Ge at 1.84 to 1.85 Å.", "largest_force_eV_per_Å": 0.03, "triplet_above_the_closed_shell_at_this_structure_and_k_point_eV": 3.32, "nearest_and_most_shifted_atoms": {"columns": "atom, x, y and z (Å from the defect's middle), Bader charge (e), and initial-state shift (eV; Ge 2p and O 1s) from its own site in the perfect crystal, or for one of the defect's own atoms from its reference", "rows": ["H1 -0.050 0.051 -0.003 -0.45 –", "Ge2 -0.845 0.846 -1.457 +2.46 +0.57", "Ge3 -0.850 0.850 1.467 +2.46 +0.59", "Ge4 1.538 -1.538 0.003 +2.50 +0.62", "O5 -1.668 1.668 0.004 -1.27 +0.57", "O6 0.543 2.125 -1.415 -1.28 +0.44", "O7 -2.125 -0.543 -1.415 -1.28 +0.44", "O8 0.542 2.124 1.420 -1.28 +0.44", "O9 -2.124 -0.542 1.420 -1.28 +0.44", "O10 0.523 -2.215 1.400 -1.28 +0.56", "O11 2.215 -0.523 1.401 -1.28 +0.56", "O12 0.524 -2.217 -1.395 -1.28 +0.56", "O13 2.217 -0.524 -1.395 -1.28 +0.56", "O14 0.044 -0.044 -2.856 -1.28 +0.36", "O15 0.043 -0.043 2.862 -1.28 +0.37", "O16 -1.673 -2.754 0.003 -1.29 +0.24", "O17 2.803 -2.803 0.003 -1.31 +0.64"]}, "primitive_cell_Å": ["0.0000 0.0000 2.8701", "4.4116 0.0000 0.0000", "0.0000 4.4116 0.0000"], "supercell_matrix": [[3, 0, 2], [-3, 2, 0], [-3, 0, 2]], "nearest_image_Å": 12.3}, "run_times": ["r²SCAN relaxation in VASP, with core levels and a triplet's single point (144 atoms): 716 s on 16 vCPUs (AMD EPYC).", "r²SCAN relaxation of the perfect cell in VASP, with core levels (144 atoms): 446 s on 16 vCPUs (AMD EPYC).", "r²SCAN single point in VASP, and its Bader charges in critic2, 2 runs (144 atoms): 328 to 471 s each on 16 vCPUs (AMD EPYC, Intel Xeon).", "r²SCAN single points without a core hole and with each, in VASP, from a semilocal warm-up, 3 runs (144 atoms): 334 to 668 s each on 16 vCPUs (AMD EPYC, Intel Xeon).", "HSE06 single point without a core hole, in VASP, from a semilocal warm-up, 2 runs (144 atoms): 1,291 to 1,715 s each on 16 vCPUs (AMD EPYC).", "HSE06 single point with a core hole, in VASP, from a semilocal warm-up, 4 runs (144 atoms): 765 to 1,414 s each on 16 vCPUs (AMD EPYC, Intel Xeon).", "PBEsol single points without a core hole and with each, in VASP, from a semilocal warm-up, 3 runs (144 atoms): 226 to 464 s each on 16 vCPUs (AMD EPYC).", "PBEsol single point without a core hole, in VASP, from a semilocal warm-up (144 atoms): 263 s on 16 vCPUs (AMD EPYC)."]}